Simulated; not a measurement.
{"step": "CH2NH2* → CH2NH* + H*", "face": "Cu(111)", "about": "Part of a network of reactions for the thermal atomic layer deposition of Cu on itself. The slab was cut from the crystal at rev-vdW-DF2's lattice (a = 3.608 Å), and is 6.2 Å thick, with its lowest 50% of atoms held. In rev-vdW-DF2's tests of this slab with Cl, CO and an adatom, a finer k-mesh than the energies' moved an energy of adsorption by up to 0.02 eV (1.4%), a wider cell (where the site was the same) by 0.03 eV (2.2%), and more held layers by 0.04 eV (3.0%), where the percentages are of those energies' mean size.", "method": "Plane-wave PAW DFT in our DFT code. rev-vdW-DF2 made the structures and vibrations, from starts that learned potentials proposed, and r²SCAN+rVV10, optB88-vdW and RPBE are single points on those structures. optB88-vdW is close kin to rev-vdW-DF2, so their agreement shows little, and RPBE has no dispersion, so it binds large fragments too weakly. A star marks what is adsorbed. Each fragment is alone in its cell on a clean face, where a film that grows is crowded and rough. Energies are electronic, with no zero-point energy unless they say so. The slab is Cu64, with its lowest 32 atoms held, in a cell of 0.90 nm² by 25 Å, with a dipole correction. Its k-mesh is 2×2 shifted for structures and 4×4 shifted for energies, which are extrapolated from a Gaussian smearing of 0.2 eV. Each energy had a search for lower electronic states. rev-vdW-DF2's also tested for a magnet, and the other methods have spin only where it found one. Wavenumbers are with the slab held still, so by the reduced mass the stretch of a bond to one of its atoms is too low, by up to about half where that atom is much the lighter. Reactants and products are each at their lowest found, and apart, from runs that aren't among those timed here. Atoms count as bonded within 1.22 times the sum of their covalent radii plus 0.1 Å, and hollows of different stacking aren't told apart.", "search": "The learned potential PET-MAD began 18 scans and 40 guesses with the bonds half made, and refined the lowest, which it also tried at 24 other places. Another learned potential climbed from 32 copies of the lowest tops. DFT tried 4 of the lowest paths, and a lower one may exist. Moves between sites and conformers are taken to be faster than the step. One calculator jumped between all these structures, which is the likely cause of any warning on its trajectory's energy.", "known_errors": ["Against 15 barriers of small molecules on Ru, Rh, Ir and NiAl, derived from measurements (three are those of functionals that match molecular beams, one of them RPBE), the mean absolute error was 0.41 eV (46% of the mean size) in rev-vdW-DF2, 0.50 (55%) in r²SCAN+rVV10, 0.35 (39%) in optB88-vdW and 0.16 (18%) in RPBE. On average rev-vdW-DF2 put the 7 from the gas 0.56 eV (77%) too low, the 5 splittings on the surface 0.29 eV (31%) too low and the 3 recombinations 0.28 eV (22%) too high. In rev-vdW-DF2, 29 differences between them of over 0.2 eV (0.87 on average) were 58% off, and 86% had the right sign. So rev-vdW-DF2 missed our pass mark (0.2 eV and 25%, with differences under 50% off and 85% right in sign). RPBE met it. Trends between faces are barely tested. No measured case had a halogen, a precursor or a large ligand, or was on Mo or a silicide.", "A random 162 steps were searched again on PET-MAD alone, about three times as hard and from another seed. In rev-vdW-DF2 its top was over 0.1 eV lower (about 14% of a typical barrier) in 24, and that much higher in 11. Only 10 of the lower ones were converged saddles that lead to the products, and those were at most 0.5 eV lower.", "As a test of the program alone, VASP made r²SCAN+rVV10 single points on the same structures for 1099 steps of smaller fragments without spin. Its barriers differed from our DFT code's by a mean 0.004 eV (0.6% of their mean size), and by at most 0.03."], "outcome": "The top is a saddle that was converged on DFT's forces, with a negative curvature along its mode. DFT relaxations from its two sides gave the structures before and after it. Those could stop at 0.05 eV/Å, so either may be a shelf and no true minimum.", "top_above_the_reactants_eV": {"rev-vdW-DF2": 1.15, "r²SCAN+rVV10": 1.37, "optB88-vdW": 1.16, "RPBE": 0.91, "range": "0.46 eV, 40% of their mean size (0.22 eV without RPBE)"}, "reaction_energy_eV": {"rev-vdW-DF2": 0.11, "r²SCAN+rVV10": 0.1, "optB88-vdW": 0.1, "RPBE": 0.01, "range": "0.10 eV, of values near zero (0.01 eV without RPBE)", "signs": "too near zero to tell"}, "rates": {"about": "By transition-state theory, at kT/h over the highest in free energy of the top and the two sides, with no tunnelling, diffusion or count of equivalent paths. Where two fragments meet, a constant is per site, and is to be multiplied by both coverages. The adsorbate's atoms vibrate harmonically on a rigid slab, with imaginary modes and those under 50 cm⁻¹ raised to that, which understates the entropy of what is loosely bound.", "°C": [200, 300, 400], "forward": {"rev-vdW-DF2_zero_point_change_to_the_top_eV": -0.26, "rev-vdW-DF2_prefactor_over_the_top_at_300_°C_per_s": "2.4e+14", "log10_rate_constant_per_s": {"rev-vdW-DF2": [4.7, 6.5, 7.8], "r²SCAN+rVV10": [2.5, 4.7, 6.2], "optB88-vdW": [4.6, 6.5, 7.8], "RPBE": [7.3, 8.7, 9.6], "range": [4.8, 4.0, 3.4], "range_without_RPBE": [2.2, 1.8, 1.6]}}, "backward": {"rev-vdW-DF2_zero_point_change_to_the_top_eV": -0.11, "rev-vdW-DF2_prefactor_over_the_top_at_300_°C_per_s": "6.8e+13", "log10_rate_constant_per_s": {"rev-vdW-DF2": [3.9, 5.7, 7.0], "r²SCAN+rVV10": [1.5, 3.7, 5.3], "optB88-vdW": [3.6, 5.5, 6.9], "RPBE": [5.3, 6.9, 8.0], "range": [3.8, 3.2, 2.7], "range_without_RPBE": [2.4, 2.0, 1.7]}}}, "in_rev-vdW-DF2": {"apart": {"CH2NH2*": "C to 1 Cu; N to 1 Cu", "CH2NH*": "N to 1 Cu", "H*": "H to 3 Cu"}, "along_the_path": {"before": {"eV_against_the_top_on_the_structures_mesh": -0.94, "parting_N4–H5_Å": 1.02, "bonded": "C to 1 Cu"}, "top": {"eV_against_the_top_on_the_structures_mesh": 0.0, "parting_N4–H5_Å": 1.47, "bonded": "no bond to the slab"}, "after": {"eV_against_the_top_on_the_structures_mesh": -0.86, "parting_N4–H5_Å": 2.66, "bonded": "N to 1 Cu; H to 3 Cu"}}, "at_the_top": {"bonds_to_the_slab_Å": "none, and the nearest contact is 1.93 Å", "own_bonds_Å": {"C1–H2": 1.1, "C1–H3": 1.1, "C1–N4": 1.27, "N4–H6": 1.03}, "bader_charge_e": 0.21, "bader_charges_e": {"C1": 0.69, "H2": 0.08, "H3": 0.06, "N4": -1.09, "H5": 0.09, "H6": 0.38}, "work_function_eV": {"clean": 5.02, "with_it": 3.65}, "largest_move_of_a_slab_atom_Å": 0.03, "wavenumbers_cm-1": "1146i 43 51 71 114 153 235 602 722 994 1032 1054 1293 1405 1611 2956 3056 3356", "structure_Å": "C1 0.00 0.00 3.32; H2 0.54 0.80 2.79; H3 -0.53 0.25 4.25; N4 0.00 -1.16 2.80; H5 0.24 -1.32 1.36; H6 -0.57 -1.89 3.26"}}, "run_times": ["a search for a fragment's poses with the learned potential PET-MAD (70 atoms): 126 s on 16 vCPUs (AMD EPYC).", "a search for a step's saddles with the learned potential PET-MAD (70 atoms): 1,409 s on 16 vCPUs (Intel Xeon).", "rev-vdW-DF2 search for a saddle and its ends in our DFT code, with the learned potential PET-MAD choosing the steps, 2 runs (70 atoms): 1,269 to 1,840 s each on 16 vCPUs (Intel Xeon).", "rev-vdW-DF2 relaxation of a slab in our DFT code (64 atoms): 33 s on 16 vCPUs (AMD EPYC).", "rev-vdW-DF2 single point on a slab in our DFT code, with a search for lower electronic states, 3 runs (64 to 70 atoms): 22 to 393 s each on 16 vCPUs (AMD EPYC, Intel Xeon).", "r²SCAN+rVV10 single point on a slab in our DFT code, with a search for lower electronic states, 2 runs (64 to 70 atoms): 210 to 333 s each on 16 vCPUs (AMD EPYC, Intel Xeon).", "optB88-vdW single point on a slab in our DFT code, with a search for lower electronic states, 2 runs (64 to 70 atoms): 73 to 203 s each on 16 vCPUs (Intel Xeon).", "RPBE single point on a slab in our DFT code, with a search for lower electronic states, 2 runs (64 to 70 atoms): 50 to 75 s each on 16 vCPUs (AMD EPYC, Intel Xeon).", "searches for saddles and their ends with a learned potential, and not DFT (70 atoms): 18 s on one shared H100.", "rev-vdW-DF2 force constants of an adsorbate by finite differences in our DFT code (70 atoms): 1,085 s on 16 vCPUs (Intel Xeon)."]}